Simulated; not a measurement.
{"property": "migration barrier of a dopant or an impurity", "host": "TiSi2", "host_structure": "C54", "guest": "Mo", "defect": "Mo on a site of Ti, paired with a vacancy of Ti", "definition": "The highest point of the lowest path that was found on which the guest can travel without end in at least one direction, counted from the defect's lowest form (a form is a relaxed local minimum). As for diffusion in equilibrium, the path needn't pass through that form, though a guest that starts there has to get out of it first. Only paths on which the vacancy stays within 4.9 Å of the guest's site count, so the path has any way that the vacancy needs round the guest as well as their exchange. At most one host atom may be on a site of another element, and it has to stay near the guest. It leaves out the energy to form the vacancy.", "method": "Plane-wave PAW DFT in our DFT code, on the host's r²SCAN lattice, with the supercell fixed and all atoms free. Forms were relaxed from many starts and joined by climbing-image elastic bands, in r²SCAN at 420 eV, in 96 sites with 2×2×2 k-points. In all it took 39 relaxations and 70 bands in r²SCAN. r²SCAN's barrier is from single points on the deciding structures, at 520 eV with 4×4×4 k-points. It has no spin polarisation. There is no zero-point, thermal, spin–orbit or added dispersion term.", "known_errors": "r²SCAN missed 10 measured activation energies of solutes in Cu and Al by 0.23 eV on average (at worst 0.56 too low). No other host was checked. The search can miss a lower form or path. A second one, with other random starts and twice the effort, moved 3 of 97 barriers by over 0.1 eV. VASP, on the same structures, came within 0.02 eV of 18 r²SCAN barriers of closed-shell defects in hosts with a gap, on average, and 0.11 at worst.", "doubts": ["Some of these results are doubtful; see the notes after them."], "migration_barrier_eV": {"r2SCAN": 5.07}, "r2SCAN_barrier_is_for_travel": "in all three dimensions", "directions": {"about": "These are r²SCAN's as relaxed, and those by extent count from form A. Directions and planes are in the conventional cell, and stand for their equivalents, which together may span more dimensions than one path does. All but the lowest had a lighter search, and so are upper bounds.", "r2SCAN_barriers_by_extent_of_travel_eV": {"in all three dimensions": 5.01}}, "path": {"about": "Structures and energies here are r²SCAN's as relaxed, before the final single points, and energies count from form A. A letter stands for all of a form's copies by symmetry, and a hop may be taken either way. Up to five of the lowest forms are listed, with those on the path. Other atoms than those named may lie well off their sites.", "forms": {"A": {"r2SCAN_energy_eV": 0.0, "is": "Mo on a site of Ti, with a site of Ti empty 3.2 Å from its own. Nearest to the guest are 10 Si at 2.52 to 2.75 Å."}, "B": {"r2SCAN_energy_eV": 0.06, "is": "Mo on a site of Ti, with a site of Ti empty 4.9 Å from its own. Nearest to the guest are 10 Si at 2.54 to 2.76 Å and 1 Ti at 3.17 Å."}, "C": {"r2SCAN_energy_eV": 0.1, "is": "Mo on a site of Ti, with a site of Ti empty 4.8 Å from its own. Nearest to the guest are 10 Si at 2.54 to 2.76 Å."}, "D": {"r2SCAN_energy_eV": 0.13, "is": "Mo on a site of Ti, with a site of Ti empty 4.8 Å from its own. Nearest to the guest are 10 Si at 2.55 to 2.77 Å and at least 2 Ti at 3.18 Å."}, "E": {"r2SCAN_energy_eV": 0.27, "is": "Mo on a site of Ti, with a site of Ti empty 4.7 Å from its own. Nearest to the guest are 10 Si at 2.54 to 2.85 Å and 1 Ti at 3.18 Å."}, "F": {"r2SCAN_energy_eV": 1.97, "is": "Mo on a site of Ti, with a site of Si empty 2.7 Å from its own, and a host atom on another element's site. Nearest to the guest are 9 Si at 2.47 to 2.71 Å."}, "G": {"r2SCAN_energy_eV": 3.79, "is": "Mo 1.0 Å from a site of Si, with a site of Ti empty 2.7 Å from its own, and a host atom on another element's site. Nearest to the guest are 6 Si at 2.42 to 2.71 Å."}, "H": {"r2SCAN_energy_eV": 4.11, "is": "Mo between the sites, which leaves two sites empty, 2.5 Å apart, and a host atom on another element's site. Nearest to the guest are 6 Si at 2.46 to 2.70 Å and 1 Si at 2.92 Å."}}, "hops": [{"hop": 1, "between": ["A", "C"], "largest_moves": "Ti by 3.3 Å", "r2SCAN_energies_along_it_eV": [0.0, 0.47, 1.91, 3.48, 4.01, 3.67, 2.67, 1.1, 0.45, 0.1]}, {"hop": 2, "between": ["E", "C"], "largest_moves": "Ti by 3.3 Å", "r2SCAN_energies_along_it_eV": [0.27, 0.71, 2.02, 3.02, 3.95, 3.6, 2.62, 1.07, 0.42, 0.1]}, {"hop": 3, "between": ["E", "D"], "largest_moves": "Ti by 3.3 Å", "r2SCAN_energies_along_it_eV": [0.27, 0.71, 2.02, 3.46, 3.98, 3.64, 2.67, 1.12, 0.47, 0.13]}, {"hop": 4, "between": ["A", "H"], "largest_moves": "Si by 3.1 Å and Mo by 1.8 Å", "r2SCAN_energies_along_it_eV": [0.0, 0.81, 1.83, 2.34, 2.32, 2.42, 3.69, 4.77, 4.29, 4.11]}, {"hop": 5, "between": ["H", "G"], "largest_moves": "Si by 2.6 Å and Si by 2.4 Å", "r2SCAN_energies_along_it_eV": [4.11, 4.22, 4.59, 4.86, 5.01, 4.87, 4.51, 4.13, 3.84, 3.79], "is_the_highest": true}, {"hop": 6, "between": ["G", "F"], "largest_moves": "Mo by 2.5 Å", "r2SCAN_energies_along_it_eV": [3.8, 3.83, 4.02, 4.25, 4.31, 3.89, 2.86, 2.13, 1.97]}, {"hop": 7, "between": ["A", "F"], "largest_moves": "Si by 2.6 Å", "r2SCAN_energies_along_it_eV": [0.0, 0.28, 0.77, 1.46, 1.98, 2.12, 2.05, 1.97]}], "a_sequence_of_hops_that_repeats": [1, 2, 3, 3, 2, 1, 4, 5, 6, 7], "at_the_highest_saddle": "Nearest to the guest are 7 Si at 2.49 to 2.67 Å."}, "r2SCAN_as_relaxed_by_sites_in_the_supercell_eV": {"96": 5.01}, "structures": {"about": "The cells are the host's r²SCAN ones. The atoms are those within 4.5 Å of the guest, in Å from it, as r²SCAN relaxed them. The saddle needn't lie beside the lowest form.", "space_group": "Fddd (70)", "conventional_cell_ang": [[4.78, 0.0, 0.0], [0.0, 8.231, 0.0], [0.0, 0.0, 8.519]], "supercell_ang": [[0.0, 8.231, -8.519], [0.0, -8.231, -8.519], [-9.56, 8.231, 0.0]], "lowest_form": ["Mo 0.00 0.00 0.00", "Si 1.19 0.72 2.10", "Si -1.23 -0.77 2.09", "Si 1.17 -0.75 -2.13", "Si -1.21 0.73 -2.14", "Si -0.11 -2.70 -0.12", "Si 2.38 1.33 -0.04", "Si -2.40 1.31 -0.02", "Si 2.37 -1.36 -0.01", "Si -2.32 -1.45 -0.11", "Si -0.02 2.75 -0.03", "Ti 1.16 -2.09 2.09", "Ti -1.21 2.05 2.12", "Ti 1.18 2.05 -2.16", "Si 1.18 3.38 2.10", "Si -1.21 3.35 -2.16", "Si -1.19 -3.39 2.10", "Si 3.56 -0.73 2.10", "Si 3.55 0.69 -2.16", "Si -3.59 0.69 2.10", "Si 1.17 -3.42 -2.18", "Si -3.59 -0.74 -2.17", "Si -0.02 1.31 4.24", "Si -0.12 -1.44 -4.20", "Si -0.01 -1.36 4.23", "Si -0.02 1.30 -4.27"], "highest_saddle": ["Mo 0.00 0.00 0.00", "Si -1.81 0.81 1.50", "Si -0.68 -1.94 1.44", "Si 2.05 -0.24 1.46", "Si -2.35 -1.02 -0.03", "Si 0.68 -2.29 -0.93", "Si -1.59 1.81 -0.91", "Si -0.65 -0.33 -2.57", "Si 1.73 2.34 1.32", "Ti 3.02 -0.98 -0.79", "Ti 0.63 3.17 -0.81", "Si 2.92 1.73 -0.74", "Ti 1.77 1.03 -2.87", "Ti 1.77 -2.94 1.31", "Ti 0.62 -0.99 3.49", "Si 1.83 -1.67 -2.94", "Si -0.54 2.44 -2.97", "Si 0.57 1.76 3.49", "Si -1.67 0.33 3.72", "Si -0.52 3.95 1.37", "Si -4.22 0.41 -0.84", "Ti -0.58 -3.11 -2.96", "Si -2.84 -1.62 -2.87", "Si -1.77 -3.89 -0.81", "Ti -2.98 1.15 -2.96", "Si -3.18 2.67 1.47"]}, "notes_on_the_results": {"doubts": ["In r²SCAN the search met a form with two or more host atoms on other elements' sites, 1.2 eV under the path's top. It doesn't follow such forms, and a path through them could be lower."]}, "warnings_in_any_run_including_those_set_aside": {"cutoff_below_recommended": "The cutoff of 420 eV is below the recommended 500 eV.", "neb_electronic_states": "The barrier may be based on energies from two different electronic states.", "neb_end_point": "The last end point is at least 4.090 eV higher than another geometry on the same side of the energy maximum, so the barrier from this end point is underestimated.", "barrier_in_doubt": "The path is highest at an end point, so it has no barrier, to the accuracy of force_tolerance."}, "run_times": ["a stretch of the search, which is many r²SCAN relaxations and elastic bands, in our DFT code, 6 runs (95 atoms): 2,225 to 6,676 s each on 16 vCPUs (AMD EPYC).", "r²SCAN single point, at the higher cutoff and on the finer mesh, in our DFT code, 7 runs (95 atoms): 156 to 210 s each on 16 vCPUs (AMD EPYC)."]}